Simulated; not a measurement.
{"formula": "Ca2NF", "space_group": "Fd-3m", "property": "self-trapping of a carrier as a small polaron", "of": {"carrier": "electron"}, "method": {"name": "r²SCAN supercell at one k-point, searched from several distortions in PBEsol, with the carrier's self-interaction avoided by taking its energy from an orbital of the distorted, neutral cell and its forces from a run with a twentieth of it", "program": "VASP 6.6.1, with our DFT code for the permittivities", "known_error": "In 34 cases in oxides and halides, of which only three were free holes, it agreed with measurement on whether a carrier traps itself."}, "notes": ["A starting distortion around a single atom was calculated for Ca, and for no other element.", "The remaining notes are on the crystal's structure and ground state.", "The gap in r²SCAN is typically 20 to 30% too narrow, by our tests."], "caution": "Some of these results are doubtful; see the notes after them.", "values": {"trapping_energy_eV": 0.0}, "structure": {"origin_choice": 2, "cell": {"a": 9.93}, "sites": [["Ca", "32e", 0.2396, 0.2396, 0.2396], ["N", "16c", 0, 0, 0], ["F", "16d", 0.5, 0.5, 0.5]], "relaxed_in": "r²SCAN", "starting_structure": "a calculated one from the Open Quantum Materials Database"}, "ground_state": {"method": "r²SCAN", "program": "our DFT code", "energy_above_hull_meV_per_atom": 0, "magnetic_order": "none"}, "notes_on_the_results": {"notes": ["The supercell has 64 atoms, and its images lie 9.9 Å apart. In that cell, at one mean-value k-point, away from Γ, VASP relaxed two starting distortions with PBEsol, in which none bound the electron, and then the likeliest of them with r²SCAN. In r²SCAN, at that k-point, the undistorted cell's lowest empty orbital is 76% on Ca, 12% on N and 12% on F, counting only what lies within spheres about the atoms, which would miss much of it if it is s-like.", "No self-trapped electron was found. From the likeliest starting structure it spread too far to count as localised in both functionals, even when the forces that it exerts on the atoms were artificially increased. So the trapping energy is given as 0. A large polaron, wider than the cell, isn't ruled out.", "Another form of this crystal is 4 meV per atom lower, so this one may be unstable to a distortion that this supercell can't hold."]}, "run_times": {"this_property": ["Our DFT code, r²SCAN single point (16 atoms, 4×4×4 k-mesh): 9 s on 4 vCPUs (AMD EPYC).", "Our DFT code, r²SCAN DFPT Γ-point phonons, permittivity and Born charges with their ground state (16 atoms, 4×4×4 k-mesh, further k-points of its own for the field's response): 19 s on 16 vCPUs (AMD EPYC).", "pydefect, finite-size charge corrections: 2 s on 4 vCPUs (Intel Xeon)."]}}